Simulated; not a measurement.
{"formula": "SrCuAlSe3", "space_group": "P2_1/m", "property": "electric field gradients and quadrupole couplings", "method": {"name": "r²SCAN", "program": "dft", "known_error": "In our tests on 74 crystals, 83 quadrupole couplings of various elements lay typically 10% from the measured ones, and within 25% four times in five, though small ones can be far off."}, "notes": ["The gradients are for atoms at rest. Vzz is the tensor's principal value of largest size. A coupling is the size of eQVzz/h, for the isotope's tabulated quadrupole moment Q (Stone, IAEA, INDC(NDS)-0833, 2021). A site's number counts its element's sites in the structure's order.", "The remaining notes are on the crystal's structure and ground state.", "r²SCAN puts Cu's and Ag's filled d levels too high, so such a compound's gap is typically 0.6 to 1.1 eV too narrow, and can close."], "caution": "Some of these results are doubtful; see the notes after them.", "values": {"sites": {"Sr": {"Vzz_1e21_V_per_m2": -2.29, "asymmetry": 0.9, "isotope": "87Sr", "quadrupole_coupling_size_MHz": 16.9, "highest_NQR_line_MHz": 2.62}, "Cu": {"Vzz_1e21_V_per_m2": -1.32, "asymmetry": 0.44, "Vzz_axis": "along b", "isotope": "63Cu", "quadrupole_coupling_size_MHz": 7.0, "highest_NQR_line_MHz": 3.61}, "Al": {"Vzz_1e21_V_per_m2": -1.5, "asymmetry": 0.24, "isotope": "27Al", "quadrupole_coupling_size_MHz": 5.33, "highest_NQR_line_MHz": 1.58}, "Se1": {"Vzz_1e21_V_per_m2": 6.47, "asymmetry": 0.18}, "Se2": {"Vzz_1e21_V_per_m2": -5.35, "asymmetry": 0.01}, "Se3": {"Vzz_1e21_V_per_m2": 10.5, "asymmetry": 0.54}}}, "structure": {"cell": {"a": 8.087, "b": 3.926, "c": 8.738, "beta": 105.47}, "sites": [["Sr", "2e", 0.1955, 0.25, 0.2542], ["Cu", "2e", 0.0667, 0.25, 0.5783], ["Al", "2e", 0.6674, 0.25, 0.1502], ["Se", "2e", 0.1213, 0.25, 0.8678], ["Se", "2e", 0.5529, 0.25, 0.8529], ["Se", "2e", 0.7532, 0.25, 0.4527]], "relaxed_in": "r²SCAN", "starting_structure": "a calculated one from the Open Quantum Materials Database"}, "ground_state": {"method": "r²SCAN", "program": "dft", "energy_above_hull_meV_per_atom": 95, "magnetic_order": "none"}, "notes_on_the_results": {"notes": ["By Löwdin's projections, Cu's d orbitals hold 9.82 electrons, and dxy + dx²−y² − (dxz + dyz)/2 − dz² is −0.02, with z along the axis of Vzz. These counts move charge from anions to cations, so they compare only between sites with like neighbours, and to about 0.03 electron. A positive imbalance makes Vzz more positive, but uneven p orbitals, which aren't counted, often outweigh it.", "Where the asymmetry is near 1, Vzz's sign and axis say little."]}, "run_times": {"this_property": ["r²SCAN single point with electric field gradients (12 atoms, 150 k-points): 32 s on 4 vCPUs (AMD EPYC).", "r²SCAN single point (12 atoms, 150 k-points): 38 s on 4 vCPUs (AMD EPYC).", "Together these used 4.7 vCPU-minutes."]}}